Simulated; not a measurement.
{"formula": "NaPb2MnBr8", "space_group": "P2/m", "property": "magnetic ground state among collinear orders", "method": {"name": "r²SCAN+U+rVV10 (U = 1.7 eV on Mn)", "program": "dft", "known_error": "On oxides and halides with a U in our tests, it told rightly whether a magnet has a net moment or is an antiferromagnet in 158 of 184, missed measured ordered moments by 0.3 μB on average, and gave an order to 10 of 11 that really have none. Its competing phases and elements may have used any of our builds. Put on one zero, their energies agreed within 0.13 meV per atom in nine of ten, but about one magnetic run in fifty ended in another state."}, "notes": ["The moments are spins alone, and a site's is that within a sphere whose radius is about 0.4 of its atom's shortest bond.", "A label such as Br1 counts that element's sites, in the structure's order.", "The values with spin–orbit coupling rest on a further run, with no atom moved and the spins started along c. All the others leave it out.", "The polarisation is averaged over about 0.1 eV.", "Moments that are too large can reverse the polarisation's sign, as they do in iron."], "caution": "Some of these results are doubtful; see the notes after them.", "values": {"magnetic_order": "ferromagnetic", "kind_of_order_is_decided_in_this_method": false, "net_moment_μB_per_formula_unit": 4.1, "magnetisation_T": 0.13, "site_moments_μB": {"Pb": -0.04, "Mn": 4.38, "Br1": -0.05, "Br2": -0.05, "Br3": -0.05}, "spin_polarisation_at_fermi_level_percent": 64, "with_spin_orbit": {"sizes_of_spin_moments_μB": {"Mn": 4.38}, "net_spin_moment_μB_per_formula_unit": 4.09}, "without_it_on_the_same_k_points": {"sizes_of_spin_moments_μB": {"Mn": 4.38}, "net_spin_moment_μB_per_formula_unit": 4.06}, "list_of_orders": [{"order": "spins opposed in none of the Mn–Mn pairs at 6.48 Å, none at 6.83 Å and all at 8.56 Å", "energy_meV_per_magnetic_atom": -1.6}, {"order": "parallel spins", "energy_meV_per_magnetic_atom": 0}, {"order": "spins opposed in none of the Mn–Mn pairs at 6.48 Å, none at 6.83 Å and half at 8.56 Å", "energy_meV_per_magnetic_atom": 0.9}, {"order": "spins opposed in all of the Mn–Mn pairs at 6.48 Å, all at 6.83 Å and all at 8.56 Å", "energy_meV_per_magnetic_atom": 44}]}, "structure": {"cell": {"a": 6.479, "b": 8.562, "c": 6.829, "beta": 91.44}, "sites": [["Na", "1a", 0, 0, 0], ["Pb", "2l", 0.5, 0.2544, 0.5], ["Mn", "1b", 0, 0.5, 0], ["Br", "2m", 0.2537, 0, 0.6573], ["Br", "2n", 0.2284, 0.5, 0.6786], ["Br", "4o", 0.2323, 0.2749, 0.1442]], "relaxed_in": "r²SCAN+U+rVV10 (U = 1.7 eV on Mn)", "starting_structure": "a calculated one from the Alexandria database"}, "ground_state": {"method": "r²SCAN+U+rVV10", "program": "dft", "energy_above_hull_meV_per_atom": 76}, "notes_on_the_results": {"notes": ["By their coarse meshes of k-points, the list's energies can be several meV off.", "The magnetic order is undecided, since the lowest states are too close to rank with confidence. One of them has opposed spins and no net moment, and the values are for another.", "This is the lowest state found from 13 collinear starts. The list's distances and energies, per Mn, are from rougher runs with fewer k-points, on the structure relaxed from parallel spins. With the full k-points, and relaxed only where that promised a gain, the best other state lies 0.5 meV per Mn higher. The list leaves out further states, from +45 up.", "The electrons with a U may settle in several states, and this is the lowest that a search found in this cell.", "The ground state's Fermi level lies about 0.5 eV below a gap of about 2.9 eV, with 1 hole between them for every 12 atoms. It isn't a half-metal: the minority spin has a gap of 3.32 eV, but the Fermi level lies 0.09 eV below it.", "The crystal comes out as a metal with its U, which suits insulators: a U favours moments, and an order of charges or orbitals that would open a gap can be missed."]}}